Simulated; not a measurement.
{"material": "amorphous Ge₂₀Sb₁₅Te₃₇Se₂₈", "nominal_atomic_percent": {"Ge": 20.0, "Sb": 15.0, "Se": 28.0, "Te": 37.0}, "how_its_cells_were_made": "A learned potential (a NEP) cooled 6 melts of about 100 atoms (starting temperature 1200 K) at 0.7 K/ps, under 0.3 GPa, and another, PET-MAD, annealed them. VASP, in r²SCAN+rVV10 without spin, then relaxed each glass's atoms and volume at 0 K. The melts were cooled under a load, which was chosen to bring six trial glasses near their measured densities. So fast a quench leaves more disorder than a real glass has, and the composition may really crystallise or unmix.", "cell": "Number 3 of 6. One cell's values scatter about the glass's.", "atoms_in_the_cell": {"Ge": 20, "Sb": 14, "Se": 28, "Te": 36}, "structure": {"method": "A learned potential's quench, last relaxed in r²SCAN+rVV10 by our DFT code.", "cubic_cell_side_angstrom": 14.766, "positions_angstrom": {"Ge": [[9.36, 8.44, 5.95], [6.02, 11.95, 0.13], [12.44, 13.96, 10.63], [14.17, 11.81, 4.69], [2.22, 11.8, 3.02], [8.08, 3.28, 9.42], [9.38, 4.97, 4.3], [13.53, 5.14, 4.64], [13.56, 0.78, 13.53], [4.58, 12.68, 9.82], [6.26, 1.8, 2.53], [10.82, 7.35, 14.27], [2.94, 1.5, 2.55], [10.0, 14.48, 1.1], [2.56, 12.97, 0.84], [8.12, 7.2, 9.58], [14.71, 4.34, 10.07], [1.03, 12.12, 10.23], [1.01, 12.88, 7.79], [4.16, 9.03, 4.99]], "Sb": [[5.17, 7.06, 12.18], [1.87, 6.63, 5.8], [10.35, 3.33, 0.9], [14.07, 4.54, 13.84], [10.97, 12.55, 6.54], [4.3, 9.58, 8.49], [8.75, 1.34, 4.36], [10.86, 9.85, 3.19], [9.31, 11.22, 14.55], [5.13, 6.08, 1.05], [9.07, 0.2, 11.31], [2.17, 3.31, 4.48], [5.08, 0.9, 6.12], [5.12, 1.76, 10.55]], "Se": [[3.72, 12.18, 7.66], [5.87, 10.74, 10.27], [2.86, 13.34, 11.29], [13.16, 2.57, 0.51], [9.43, 5.22, 9.19], [11.65, 1.16, 11.81], [7.6, 12.38, 12.97], [5.64, 2.99, 4.71], [4.53, 13.84, 14.63], [7.98, 6.63, 5.29], [0.16, 6.89, 3.88], [4.21, 10.48, 3.1], [11.64, 8.44, 5.29], [9.41, 1.4, 8.96], [4.38, 2.73, 1.15], [14.35, 2.92, 4.4], [8.73, 10.32, 4.61], [0.19, 10.49, 2.86], [5.99, 9.45, 6.42], [9.19, 8.92, 8.3], [6.29, 14.36, 9.65], [2.1, 9.24, 6.16], [8.91, 1.35, 14.51], [7.27, 2.81, 11.64], [14.06, 12.71, 11.88], [4.1, 6.71, 4.45], [11.91, 12.39, 3.99], [5.87, 4.98, 13.62]], "Te": [[10.84, 9.14, 12.32], [1.36, 13.56, 4.79], [5.54, 6.77, 9.29], [9.95, 3.2, 6.11], [11.66, 12.88, 14.67], [5.76, 3.22, 8.2], [2.38, 4.9, 9.39], [2.47, 1.77, 6.83], [4.23, 9.94, 13.68], [8.1, 8.16, 11.96], [11.57, 5.56, 2.93], [13.97, 0.15, 8.74], [2.5, 7.07, 0.33], [10.47, 4.99, 13.21], [11.24, 1.05, 3.02], [1.06, 0.33, 1.06], [10.33, 12.64, 10.01], [8.45, 13.84, 5.92], [13.88, 11.01, 7.17], [13.19, 7.85, 0.58], [2.46, 6.14, 11.97], [1.32, 4.64, 1.0], [7.86, 4.24, 2.28], [4.46, 14.37, 3.59], [12.39, 0.23, 6.49], [1.67, 10.87, 14.3], [13.43, 9.96, 13.58], [13.39, 6.5, 10.94], [1.69, 9.62, 10.84], [12.73, 5.82, 7.05], [6.32, 8.68, 0.59], [13.21, 3.35, 8.19], [8.3, 12.77, 2.08], [9.12, 7.79, 1.45], [14.63, 8.26, 9.25], [0.49, 2.54, 11.99]]}}, "density": {"method": "The volume that VASP's r²SCAN+rVV10 gave after the learned potential's quench.", "known_error": "It was about 4% under the measured density in 32 chalcogenide glasses and films.", "g_per_cm3": 5.14}, "thermal_conductivity": {"method": "Calculated by the harmonic theory of Allen and Feldman, in r²SCAN+rVV10 without spin, by our plane-wave PAW DFT code. That relaxed the cell's atoms again at its volume, to 0.003 eV/Å, and found its force constants by perturbation theory, at 300 eV and Γ. They were interpolated to 4×4×4 wavevectors, with the long-ranged forces of the Born charges. A mode's diffusivity sums its couplings to the others by the heat flux, and we gave that sum's delta function a Gaussian's standard deviation of 0.32 meV, which is four spacings of the lower half of the modes. The modes have Bose–Einstein statistics, and the structure is frozen at every temperature. Anharmonicity, the long free paths of sound waves, any electrons' heat and a film's interfaces are left out.", "known_error": "It usually reads low, and it failed its check on changes. For about 35 chalcogenide glasses and films at room temperature, it gave a median of about 0.75 of the measured value, and 0.6 to 1.15 for eight in ten. Most bulk selenides read about 0.7, as did Ge₂Sb₂Te₅, the best-measured film, while one laboratory's films and two Te-rich glasses mostly read high. It followed the changes among bulk Ge–Ga–Se glasses, but among like tellurides it did worse than assuming none. Other temperatures are unchecked, and many such glasses soften or crystallise below 600 K.", "at_300_k_w_per_m_k": 0.142, "along_x_y_and_z_at_300_k_w_per_m_k": [0.151, 0.153, 0.123], "by_temperature_w_per_m_k": {"100 K": 0.133, "150 K": 0.138, "200 K": 0.14, "250 K": 0.142, "300 K": 0.142, "400 K": 0.143, "500 K": 0.143, "600 K": 0.143}}, "dielectric_response": {"method": "Perturbation theory in r²SCAN+rVV10 by our DFT code, on one shifted k-point, with the ions' part from the harmonic modes at Γ. One soft mode can dominate that part in a cell.", "known_error": "These weren't checked against measurements, and defect levels in a quenched cell's gap can inflate them. In 99 chalcogenide cells the electronic constant was a median 6% above that of a method in VASP, and the static one 9%. In this cell, the program warned that the k-points may be too few for this response.", "electronic_dielectric_constant": 14.5, "static_dielectric_constant": 34.5, "mean_born_charges_e": {"Ge": 2.47, "Sb": 3.35, "Se": -1.89, "Te": -1.2}}, "run_times": ["r²SCAN+rVV10 relaxation, perturbation theory with a field and Allen–Feldman sums in our DFT code (98 atoms): 1,103 s on 16 vCPUs (AMD EPYC)."]}